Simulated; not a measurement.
{"material": "amorphous Al₀.₆Si₀.₄O₁.₂₄N₀.₃₁ on 4H-SiC", "family": "amorphous insulators on GaN and silicon carbide", "design": {"channel": "4H-SiC", "host": "Al", "guest": "Si", "share": 0.4, "nitrogen": 0.2}, "what": "one periodic stack of amorphous Al₀.₆Si₀.₄O₁.₂₄N₀.₃₁ and 4H-SiC(0001), with two interfaces", "formula": "Al27C120H24N15O66Si138", "method": "Quenched from the melt with the learned potential PET-MAD, and partly relaxed in r²SCAN with the channel's inner planes held. The barriers use this stack's line-up, HSE06 edges for the channel, and dielectric-dependent PBE0 edges for the vibrating glass. The channel is two mirrored halves, whose backs are capped with hydrogen and face each other across a gap.", "check_against_measurements": {"summary": "Barriers for holes were compared with 18 photoemission values from three groups, mostly of simple oxides on GaN. A change of insulator within one group's values was 0.63 eV off, against 1.03 eV for predicting no change, but among the metal oxides alone it was hardly better than predicting no change. Barriers for electrons failed the same check (1.6 eV off, no better than no change), and oxynitrides, the interface's own dipole and the other properties are unchecked.", "properties": {"barrier for holes": {"bar": "missed, with an error in a change of 0.63 eV, where 0.5 was allowed and predicting no change gives 1.03", "least_change_taken_as_resolved": "0.65 eV"}}, "failed": {"barrier for electrons": "an error in a change of 1.63 eV, against a bar of 0.50 and 1.60 for predicting no change"}}, "known_limit": "Against 12 measured cases on GaN and SiC, ten of this method's conduction edges were within about 0.8 eV, as often high as low. MgO's was about 3 eV too low, and that of an oxide of Al and Ti 1.5 eV too high. So a change in the barrier for electrons between insulators was no better than predicting none.", "caveats": ["By our own rule, a cell is partly crystallised if its cations' strongest Bragg peak is over half a perfect crystal's. Glassy ones have 0.15 to 0.4 of it, and some lie between.", "The hybrid's gaps of these glasses can miss those of real films by about 2 eV either way. Silica's is 9.9 eV against a measured 8.9 (Afanas'ev and Stesmans, 2000), and MgO's barriers on GaN are 2.3 eV for holes and 0.1 for electrons, against a measured 1.2 and 2.8 (Supardan and colleagues, 2019)."], "against_photoemission": "This very pair wasn't compared. In the check's Al₂O₃ on 4H-SiC, the insulator's conduction edge over the channel's valence edge is 0.82 eV below one group's measured value, and the barrier for holes is 0.71 eV above one group's measured value. Nitrogen moves the valence edge, and this design may miss by another amount.", "quench_ps": 13.8, "partly_crystallised": false, "strongest_bragg_peak_of_the_cations": 0.316, "barriers_ev": {"electrons": 0.794, "holes": 2.739}, "r2scan_gap_at_one_k_point_ev": 1.678, "largest_force_left_ev_angstrom": 0.085, "structure_from_learned_potential": {"lattice_angstrom": [[9.228, 5.328, 0.0], [-9.228, 5.328, 0.0], [0.0, 0.0, 44.932]], "sites_fractional": [["Si", 0.0016, 0.5088, 0.6119], ["Si", 0.1784, 0.8336, 0.6097], ["Si", 0.9997, 0.9967, 0.612], ["Si", 0.1672, 0.3344, 0.6104], ["Si", 0.3388, 0.6654, 0.6099], ["Si", 0.3334, 0.1707, 0.6101], ["Si", 0.4975, 0.4969, 0.6091], ["Si", 0.6661, 0.8365, 0.6105], ["Si", 0.5026, 0.012, 0.6131], ["Si", 0.6716, 0.3414, 0.6084], ["Si", 0.8318, 0.6699, 0.6116], ["Si", 0.8348, 0.1706, 0.6109], ["C", 0.1712, 0.6651, 0.5958], ["C", 0.3363, 0.0053, 0.5965], ["C", 0.1643, 0.1658, 0.5968], ["C", 0.3333, 0.4985, 0.5949], ["C", 0.5009, 0.8407, 0.5976], ["C", 0.5007, 0.3343, 0.5946], ["C", 0.6655, 0.6682, 0.5969], ["C", 0.8345, 0.001, 0.597], ["C", 0.6686, 0.1704, 0.5962], ["C", 0.8366, 0.5074, 0.5958], ["C", 0.0039, 0.8317, 0.5977], ["C", 0.0018, 0.3388, 0.5977], ["Si", 0.167, 0.6656, 0.554], ["Si", 0.3343, 0.0012, 0.5543], ["Si", 0.166, 0.1662, 0.5544], ["Si", 0.3329, 0.4994, 0.5536], ["Si", 0.5002, 0.8356, 0.5546], ["Si", 0.4998, 0.3333, 0.5534], ["Si", 0.6666, 0.6667, 0.5543], ["Si", 0.8335, 0.0002, 0.5546], ["Si", 0.6665, 0.1665, 0.5543], ["Si", 0.8342, 0.5017, 0.554], ["Si", 0.0006, 0.8326, 0.5547], ["Si", 0.0005, 0.3348, 0.5547], ["C", 0.1667, 0.5, 0.54], ["C", 0.3333, 0.8333, 0.54], ["C", 0.1667, 1.0, 0.54], ["C", 0.3333, 0.3333, 0.54], ["C", 0.5, 0.6667, 0.54], ["C", 0.5, 0.1667, 0.54], ["C", 0.6667, 0.5, 0.54], ["C", 0.8333, 0.8333, 0.54], ["C", 0.6667, 1.0, 0.54], ["C", 0.8333, 0.3333, 0.54], ["C", 0.0, 0.6667, 0.54], ["C", 0.0, 0.1667, 0.54], ["Si", 0.1667, 0.5, 0.4978], ["Si", 0.3333, 0.8333, 0.4978], ["Si", 0.1667, 1.0, 0.4978], ["Si", 0.3333, 0.3333, 0.4978], ["Si", 0.5, 0.6667, 0.4978], ["Si", 0.5, 0.1667, 0.4978], ["Si", 0.6667, 0.5, 0.4978], ["Si", 0.8333, 0.8333, 0.4978], ["Si", 0.6667, 1.0, 0.4978], ["Si", 0.8333, 0.3333, 0.4978], ["Si", 0.0, 0.6667, 0.4978], ["Si", 0.0, 0.1667, 0.4978], ["C", 0.1667, 0.6667, 0.4838], ["C", 0.3333, 0.0, 0.4838], ["C", 0.1667, 0.1667, 0.4838], ["C", 0.3333, 0.5, 0.4838], ["C", 0.5, 0.8333, 0.4838], ["C", 0.5, 0.3333, 0.4838], ["C", 0.6667, 0.6667, 0.4838], ["C", 0.8333, 0.0, 0.4838], ["C", 0.6667, 0.1667, 0.4838], ["C", 0.8333, 0.5, 0.4838], ["C", 0.0, 0.8333, 0.4838], ["C", 0.0, 0.3333, 0.4838], ["Si", 0.1667, 0.6667, 0.4418], ["Si", 0.3333, 0.0, 0.4418], ["Si", 0.1667, 0.1667, 0.4418], ["Si", 0.3333, 0.5, 0.4418], ["Si", 0.5, 0.8333, 0.4418], ["Si", 0.5, 0.3333, 0.4418], ["Si", 0.6667, 0.6667, 0.4418], ["Si", 0.8333, 0.0, 0.4418], ["Si", 0.6667, 0.1667, 0.4418], ["Si", 0.8333, 0.5, 0.4418], ["Si", 0.0, 0.8333, 0.4418], ["Si", 0.0, 0.3333, 0.4418], ["C", 1.0, 0.5, 0.4279], ["C", 0.1667, 0.8333, 0.4279], ["C", 0.0, 0.0, 0.4279], ["C", 0.1667, 0.3333, 0.4279], ["C", 0.3333, 0.6667, 0.4279], ["C", 0.3333, 0.1667, 0.4279], ["C", 0.5, 0.5, 0.4279], ["C", 0.6667, 0.8333, 0.4279], ["C", 0.5, 1.0, 0.4279], ["C", 0.6667, 0.3333, 0.4279], ["C", 0.8333, 0.6667, 0.4279], ["C", 0.8333, 0.1667, 0.4279], ["Si", 1.0, 0.5, 0.3858], ["Si", 0.1667, 0.8333, 0.3858], ["Si", 0.0, 0.0, 0.3858], ["Si", 0.1667, 0.3333, 0.3858], ["Si", 0.3333, 0.6667, 0.3858], ["Si", 0.3333, 0.1667, 0.3858], ["Si", 0.5, 0.5, 0.3858], ["Si", 0.6667, 0.8333, 0.3858], ["Si", 0.5, 1.0, 0.3858], ["Si", 0.6667, 0.3333, 0.3858], ["Si", 0.8333, 0.6667, 0.3858], ["Si", 0.8333, 0.1667, 0.3858], ["C", 0.1667, 0.6667, 0.3717], ["C", 0.3333, 0.0, 0.3717], ["C", 0.1667, 0.1667, 0.3717], ["C", 0.3333, 0.5, 0.3717], ["C", 0.5, 0.8333, 0.3717], ["C", 0.5, 0.3333, 0.3717], ["C", 0.6667, 0.6667, 0.3717], ["C", 0.8333, 0.0, 0.3717], ["C", 0.6667, 0.1667, 0.3717], ["C", 0.8333, 0.5, 0.3717], ["C", 0.0, 0.8333, 0.3717], ["C", 0.0, 0.3333, 0.3717], ["H", 0.1667, 0.6667, 0.3479], ["H", 0.3333, 0.0, 0.3479], ["H", 0.1667, 0.1667, 0.3479], ["H", 0.3333, 0.5, 0.3479], ["H", 0.5, 0.8333, 0.3479], ["H", 0.5, 0.3333, 0.3479], ["H", 0.6667, 0.6667, 0.3479], ["H", 0.8333, 0.0, 0.3479], ["H", 0.6667, 0.1667, 0.3479], ["H", 0.8333, 0.5, 0.3479], ["H", 0.0, 0.8333, 0.3479], ["H", 0.0, 0.3333, 0.3479], ["Si", 0.0044, 0.5023, 0.0005], ["Si", 0.1673, 0.8342, 0.9993], ["Si", 0.0, 0.0048, 0.0024], ["Si", 0.1653, 0.335, 0.0004], ["Si", 0.3309, 0.668, 0.9987], ["Si", 0.3311, 0.1699, 0.0014], ["Si", 0.5071, 0.5041, 0.9991], ["Si", 0.6669, 0.8412, 0.9994], ["Si", 0.4959, 0.0046, 0.0002], ["Si", 0.6724, 0.3421, 0.998], ["Si", 0.8364, 0.6715, 0.0013], ["Si", 0.8323, 0.1703, 0.0026], ["C", 0.1679, 0.6691, 0.0143], ["C", 0.3305, 0.0027, 0.0143], ["C", 0.1667, 0.1716, 0.0156], ["C", 0.3358, 0.5018, 0.0118], ["C", 0.4975, 0.8362, 0.013], ["C", 0.503, 0.3359, 0.0129], ["C", 0.6678, 0.6727, 0.0137], ["C", 0.8328, 0.0035, 0.0148], ["C", 0.6652, 0.1717, 0.0135], ["C", 0.8363, 0.5035, 0.0143], ["C", 0.0024, 0.8377, 0.0137], ["C", 0.0014, 0.3343, 0.015], ["Si", 0.1669, 0.6672, 0.0559], ["Si", 0.3326, 0.0001, 0.0562], ["Si", 0.1667, 0.1679, 0.0569], ["Si", 0.3339, 0.5003, 0.0554], ["Si", 0.4991, 0.8335, 0.0555], ["Si", 0.5013, 0.3339, 0.0557], ["Si", 0.6664, 0.6677, 0.0559], ["Si", 0.833, 0.0004, 0.0566], ["Si", 0.666, 0.1681, 0.056], ["Si", 0.8337, 0.5002, 0.056], ["Si", 0.0006, 0.8337, 0.0561], ["Si", 0.0007, 0.3335, 0.0566], ["C", 0.1667, 0.5, 0.0699], ["C", 0.3333, 0.8333, 0.0699], ["C", 0.1667, 1.0, 0.0699], ["C", 0.3333, 0.3333, 0.0699], ["C", 0.5, 0.6667, 0.0699], ["C", 0.5, 0.1667, 0.0699], ["C", 0.6667, 0.5, 0.0699], ["C", 0.8333, 0.8333, 0.0699], ["C", 0.6667, 1.0, 0.0699], ["C", 0.8333, 0.3333, 0.0699], ["C", 0.0, 0.6667, 0.0699], ["C", 0.0, 0.1667, 0.0699], ["Si", 0.1667, 0.5, 0.1121], ["Si", 0.3333, 0.8333, 0.1121], ["Si", 0.1667, 1.0, 0.1121], ["Si", 0.3333, 0.3333, 0.1121], ["Si", 0.5, 0.6667, 0.1121], ["Si", 0.5, 0.1667, 0.1121], ["Si", 0.6667, 0.5, 0.1121], ["Si", 0.8333, 0.8333, 0.1121], ["Si", 0.6667, 1.0, 0.1121], ["Si", 0.8333, 0.3333, 0.1121], ["Si", 0.0, 0.6667, 0.1121], ["Si", 0.0, 0.1667, 0.1121], ["C", 0.1667, 0.6667, 0.1261], ["C", 0.3333, 0.0, 0.1261], ["C", 0.1667, 0.1667, 0.1261], ["C", 0.3333, 0.5, 0.1261], ["C", 0.5, 0.8333, 0.1261], ["C", 0.5, 0.3333, 0.1261], ["C", 0.6667, 0.6667, 0.1261], ["C", 0.8333, 0.0, 0.1261], ["C", 0.6667, 0.1667, 0.1261], ["C", 0.8333, 0.5, 0.1261], ["C", 0.0, 0.8333, 0.1261], ["C", 0.0, 0.3333, 0.1261], ["Si", 0.1667, 0.6667, 0.1681], ["Si", 0.3333, 0.0, 0.1681], ["Si", 0.1667, 0.1667, 0.1681], ["Si", 0.3333, 0.5, 0.1681], ["Si", 0.5, 0.8333, 0.1681], ["Si", 0.5, 0.3333, 0.1681], ["Si", 0.6667, 0.6667, 0.1681], ["Si", 0.8333, 0.0, 0.1681], ["Si", 0.6667, 0.1667, 0.1681], ["Si", 0.8333, 0.5, 0.1681], ["Si", 0.0, 0.8333, 0.1681], ["Si", 0.0, 0.3333, 0.1681], ["C", 1.0, 0.5, 0.182], ["C", 0.1667, 0.8333, 0.182], ["C", 0.0, 0.0, 0.182], ["C", 0.1667, 0.3333, 0.182], ["C", 0.3333, 0.6667, 0.182], ["C", 0.3333, 0.1667, 0.182], ["C", 0.5, 0.5, 0.182], ["C", 0.6667, 0.8333, 0.182], ["C", 0.5, 1.0, 0.182], ["C", 0.6667, 0.3333, 0.182], ["C", 0.8333, 0.6667, 0.182], ["C", 0.8333, 0.1667, 0.182], ["Si", 1.0, 0.5, 0.2241], ["Si", 0.1667, 0.8333, 0.2241], ["Si", 0.0, 0.0, 0.2241], ["Si", 0.1667, 0.3333, 0.2241], ["Si", 0.3333, 0.6667, 0.2241], ["Si", 0.3333, 0.1667, 0.2241], ["Si", 0.5, 0.5, 0.2241], ["Si", 0.6667, 0.8333, 0.2241], ["Si", 0.5, 1.0, 0.2241], ["Si", 0.6667, 0.3333, 0.2241], ["Si", 0.8333, 0.6667, 0.2241], ["Si", 0.8333, 0.1667, 0.2241], ["C", 0.1667, 0.6667, 0.2382], ["C", 0.3333, 0.0, 0.2382], ["C", 0.1667, 0.1667, 0.2382], ["C", 0.3333, 0.5, 0.2382], ["C", 0.5, 0.8333, 0.2382], ["C", 0.5, 0.3333, 0.2382], ["C", 0.6667, 0.6667, 0.2382], ["C", 0.8333, 0.0, 0.2382], ["C", 0.6667, 0.1667, 0.2382], ["C", 0.8333, 0.5, 0.2382], ["C", 0.0, 0.8333, 0.2382], ["C", 0.0, 0.3333, 0.2382], ["H", 0.1667, 0.6667, 0.262], ["H", 0.3333, 0.0, 0.262], ["H", 0.1667, 0.1667, 0.262], ["H", 0.3333, 0.5, 0.262], ["H", 0.5, 0.8333, 0.262], ["H", 0.5, 0.3333, 0.262], ["H", 0.6667, 0.6667, 0.262], ["H", 0.8333, 0.0, 0.262], ["H", 0.6667, 0.1667, 0.262], ["H", 0.8333, 0.5, 0.262], ["H", 0.0, 0.8333, 0.262], ["H", 0.0, 0.3333, 0.262], ["Si", 0.1069, 0.6989, 0.6675], ["O", 0.1394, 0.6138, 0.9123], ["Al", 0.1071, 0.4358, 0.9317], ["O", 0.0809, 0.9243, 0.8125], ["Al", 0.5764, 0.3121, 0.7312], ["N", 0.2738, 0.3154, 0.8274], ["O", 0.1557, 0.6329, 0.6972], ["Al", 0.4687, 0.5142, 0.7188], ["O", 0.4807, 0.0144, 0.9644], ["O", 0.6066, 0.3923, 0.8168], ["O", 0.339, 0.3525, 0.6978], ["O", 0.5922, 0.1459, 0.8129], ["Si", 0.4849, 0.0277, 0.9283], ["Al", 0.9075, 0.8443, 0.8309], ["Si", 0.3374, 0.0247, 0.7432], ["Si", 0.1705, 0.5664, 0.8791], ["Al", 0.3157, 0.1538, 0.8892], ["O", 0.5377, 0.9835, 0.8621], ["Al", 0.6528, 0.5958, 0.8162], ["O", 0.7018, 0.6051, 0.9145], ["O", 0.8516, 0.495, 0.7067], ["O", 0.5497, 0.7293, 0.8927], ["Si", 0.8152, 0.9593, 0.7886], ["O", 0.2521, 0.5331, 0.7955], ["O", 0.677, 0.871, 0.9639], ["O", 0.3819, 0.8578, 0.9156], ["O", 0.6835, 0.9933, 0.7876], ["Si", 0.5746, 0.1388, 0.8516], ["O", 0.3046, 0.1735, 0.9652], ["N", 0.0074, 0.4778, 0.9634], ["O", 0.8287, 0.6649, 0.965], ["O", 0.1553, 0.0986, 0.8652], ["Al", 0.9979, 0.899, 0.74], ["O", 0.838, 0.957, 0.9143], ["Si", 0.2362, 0.5506, 0.7577], ["O", 0.4739, 0.4793, 0.6456], ["N", 0.9941, 0.5394, 0.6498], ["O", 0.3327, 0.7195, 0.7497], ["Al", 0.2491, 0.2551, 0.7353], ["O", 0.6645, 0.1051, 0.7013], ["Al", 0.9104, 0.8436, 0.6754], ["N", 0.9189, 0.3204, 0.9165], ["O", 0.1072, 0.6793, 0.8102], ["Al", 0.7555, 0.0201, 0.9397], ["O", 0.3642, 0.9655, 0.7108], ["O", 0.5389, 0.5045, 0.9629], ["N", 0.4661, 0.826, 0.6902], ["O", 0.0111, 0.4865, 0.8606], ["O", 0.444, 0.177, 0.856], ["O", 0.3617, 0.6521, 0.6457], ["Si", 0.332, 0.3386, 0.661], ["Si", 0.9452, 0.0982, 0.7235], ["O", 0.7518, 0.7952, 0.8062], ["Al", 0.9857, 0.0409, 0.8869], ["O", 0.1738, 0.8284, 0.9632], ["O", 0.4704, 0.0311, 0.7626], ["N", 0.671, 0.3556, 0.6461], ["Al", 0.8927, 0.2963, 0.8773], ["Al", 0.4364, 0.5378, 0.882], ["N", 0.2266, 0.4505, 0.8925], ["O", 0.1013, 0.0947, 0.721], ["N", 0.9574, 0.2581, 0.7128], ["O", 0.208, 0.2334, 0.7773], ["Al", 0.9442, 0.5519, 0.8287], ["Al", 0.8185, 0.5047, 0.6652], ["Si", 0.3226, 0.412, 0.7911], ["O", 0.6732, 0.3152, 0.7628], ["O", 0.6177, 0.4965, 0.7322], ["Al", 0.7373, 0.7742, 0.8983], ["O", 0.0121, 0.0296, 0.9661], ["Al", 0.4572, 0.3504, 0.8432], ["N", 0.3206, 0.4533, 0.7483], ["Al", 0.2777, 0.6904, 0.8181], ["Al", 0.8234, 0.1392, 0.6831], ["O", 0.8463, 0.6481, 0.8305], ["Al", 0.4533, 0.8228, 0.8809], ["Si", 0.534, 0.9915, 0.7906], ["O", 0.6518, 0.8233, 0.6473], ["O", 0.4118, 0.1131, 0.9146], ["Si", 0.8494, 0.3469, 0.9476], ["N", 0.8986, 0.9926, 0.7561], ["N", 0.3043, 0.6879, 0.8581], ["O", 0.8175, 0.6675, 0.6498], ["O", 0.1873, 0.3319, 0.6472], ["N", 0.1714, 0.9173, 0.755], ["O", 0.9872, 0.1987, 0.8703], ["O", 0.8387, 0.1776, 0.6464], ["Al", 0.1314, 0.1214, 0.8103], ["O", 0.7264, 0.2617, 0.8638], ["O", 0.0711, 0.4972, 0.7505], ["Si", 0.5059, 0.7278, 0.6677], ["O", 0.9887, 0.9756, 0.6475], ["O", 0.3858, 0.3438, 0.8829], ["O", 0.2214, 0.821, 0.6446], ["O", 0.5363, 0.2512, 0.6955], ["O", 0.8571, 0.7782, 0.714], ["O", 0.85, 0.3944, 0.8089], ["Si", 0.5181, 0.2191, 0.6604], ["Al", 0.9963, 0.4461, 0.7149], ["N", 0.7019, 0.3717, 0.9577], ["O", 0.541, 0.6384, 0.6917], ["Si", 0.6919, 0.5337, 0.947], ["O", 0.3132, 0.6577, 0.9624], ["O", 0.1487, 0.1303, 0.9159], ["O", 0.0436, 0.7889, 0.6837], ["O", 0.3855, 0.199, 0.7421], ["O", 0.9121, 0.7016, 0.7639], ["O", 0.8214, 0.1789, 0.9653], ["O", 0.8742, 0.8605, 0.8692], ["Al", 0.0772, 0.7944, 0.7851], ["O", 0.4128, 0.8571, 0.8075], ["Si", 0.6877, 0.3217, 0.7978], ["Al", 0.2372, 0.7406, 0.9404], ["Al", 0.1853, 0.2923, 0.8654], ["O", 0.9372, 0.0465, 0.8157], ["O", 0.6435, 0.0626, 0.919], ["Si", 0.5123, 0.997, 0.6864], ["Si", 0.1585, 0.1595, 0.9509], ["Al", 0.3161, 0.7706, 0.7141], ["O", 0.5508, 0.5482, 0.8514], ["Al", 0.8133, 0.6132, 0.7307], ["N", 0.3526, 0.197, 0.6489], ["N", 0.5055, 0.0541, 0.6514], ["O", 0.158, 0.3145, 0.9611], ["O", 0.8557, 0.9962, 0.6946], ["O", 0.495, 0.5246, 0.7939]]}, "structure_after_r2scan": {"lattice_angstrom": [[9.228, 5.328, 0.0], [-9.228, 5.328, 0.0], [0.0, 0.0, 44.932]], "sites_fractional": [["Si", 0.0005, 0.5061, 0.6112], ["Si", 0.1764, 0.8309, 0.6093], ["Si", 0.9985, 0.9943, 0.6115], ["Si", 0.1666, 0.3321, 0.6099], ["Si", 0.3374, 0.6629, 0.6093], ["Si", 0.3326, 0.1683, 0.6095], ["Si", 0.4963, 0.4948, 0.6086], ["Si", 0.6642, 0.8332, 0.6102], ["Si", 0.5011, 0.0084, 0.6124], ["Si", 0.6701, 0.3386, 0.6081], ["Si", 0.8308, 0.6678, 0.611], ["Si", 0.8338, 0.1675, 0.6106], ["C", 0.1702, 0.6632, 0.5954], ["C", 0.3349, 0.0026, 0.5963], ["C", 0.1632, 0.1636, 0.5965], ["C", 0.3322, 0.4967, 0.5946], ["C", 0.4998, 0.8381, 0.5972], ["C", 0.4999, 0.3324, 0.5943], ["C", 0.6646, 0.6662, 0.5967], ["C", 0.8331, 0.9985, 0.5969], ["C", 0.668, 0.1682, 0.596], ["C", 0.8351, 0.5048, 0.5956], ["C", 0.0032, 0.83, 0.5973], ["C", 0.0008, 0.3364, 0.5976], ["Si", 0.1669, 0.6651, 0.5538], ["Si", 0.334, 0.0007, 0.5541], ["Si", 0.1658, 0.1657, 0.5543], ["Si", 0.3326, 0.499, 0.5534], ["Si", 0.5, 0.8352, 0.5545], ["Si", 0.4997, 0.333, 0.5533], ["Si", 0.6663, 0.6663, 0.5542], ["Si", 0.8331, 0.9996, 0.5546], ["Si", 0.6663, 0.1661, 0.5542], ["Si", 0.8339, 0.5013, 0.5539], ["Si", 0.0005, 0.8322, 0.5546], ["Si", 0.0005, 0.3344, 0.5547], ["C", 0.1667, 0.5, 0.54], ["C", 0.3333, 0.8333, 0.54], ["C", 0.1667, 1.0, 0.54], ["C", 0.3333, 0.3333, 0.54], ["C", 0.5, 0.6667, 0.54], ["C", 0.5, 0.1667, 0.54], ["C", 0.6667, 0.5, 0.54], ["C", 0.8333, 0.8333, 0.54], ["C", 0.6667, 1.0, 0.54], ["C", 0.8333, 0.3333, 0.54], ["C", 0.0, 0.6667, 0.54], ["C", 0.0, 0.1667, 0.54], ["Si", 0.1667, 0.5, 0.4978], ["Si", 0.3333, 0.8333, 0.4978], ["Si", 0.1667, 1.0, 0.4978], ["Si", 0.3333, 0.3333, 0.4978], ["Si", 0.5, 0.6667, 0.4978], ["Si", 0.5, 0.1667, 0.4978], ["Si", 0.6667, 0.5, 0.4978], ["Si", 0.8333, 0.8333, 0.4978], ["Si", 0.6667, 1.0, 0.4978], ["Si", 0.8333, 0.3333, 0.4978], ["Si", 0.0, 0.6667, 0.4978], ["Si", 0.0, 0.1667, 0.4978], ["C", 0.1667, 0.6667, 0.4838], ["C", 0.3333, 0.0, 0.4838], ["C", 0.1667, 0.1667, 0.4838], ["C", 0.3333, 0.5, 0.4838], ["C", 0.5, 0.8333, 0.4838], ["C", 0.5, 0.3333, 0.4838], ["C", 0.6667, 0.6667, 0.4838], ["C", 0.8333, 0.0, 0.4838], ["C", 0.6667, 0.1667, 0.4838], ["C", 0.8333, 0.5, 0.4838], ["C", 0.0, 0.8333, 0.4838], ["C", 0.0, 0.3333, 0.4838], ["Si", 0.1667, 0.6667, 0.4418], ["Si", 0.3333, 0.0, 0.4418], ["Si", 0.1667, 0.1667, 0.4418], ["Si", 0.3333, 0.5, 0.4418], ["Si", 0.5, 0.8333, 0.4418], ["Si", 0.5, 0.3333, 0.4418], ["Si", 0.6667, 0.6667, 0.4418], ["Si", 0.8333, 0.0, 0.4418], ["Si", 0.6667, 0.1667, 0.4418], ["Si", 0.8333, 0.5, 0.4418], ["Si", 0.0, 0.8333, 0.4418], ["Si", 0.0, 0.3333, 0.4418], ["C", 1.0, 0.5, 0.4279], ["C", 0.1667, 0.8333, 0.4279], ["C", 0.0, 0.0, 0.4279], ["C", 0.1667, 0.3333, 0.4279], ["C", 0.3333, 0.6667, 0.4279], ["C", 0.3333, 0.1667, 0.4279], ["C", 0.5, 0.5, 0.4279], ["C", 0.6667, 0.8333, 0.4279], ["C", 0.5, 1.0, 0.4279], ["C", 0.6667, 0.3333, 0.4279], ["C", 0.8333, 0.6667, 0.4279], ["C", 0.8333, 0.1667, 0.4279], ["Si", 1.0, 0.5, 0.3858], ["Si", 0.1667, 0.8333, 0.3858], ["Si", 0.0, 0.0, 0.3858], ["Si", 0.1667, 0.3333, 0.3858], ["Si", 0.3333, 0.6667, 0.3858], ["Si", 0.3333, 0.1667, 0.3858], ["Si", 0.5, 0.5, 0.3858], ["Si", 0.6667, 0.8333, 0.3858], ["Si", 0.5, 1.0, 0.3858], ["Si", 0.6667, 0.3333, 0.3858], ["Si", 0.8333, 0.6667, 0.3858], ["Si", 0.8333, 0.1667, 0.3858], ["C", 0.1667, 0.6667, 0.3717], ["C", 0.3333, 0.0, 0.3717], ["C", 0.1667, 0.1667, 0.3717], ["C", 0.3333, 0.5, 0.3717], ["C", 0.5, 0.8333, 0.3717], ["C", 0.5, 0.3333, 0.3717], ["C", 0.6667, 0.6667, 0.3717], ["C", 0.8333, 0.0, 0.3717], ["C", 0.6667, 0.1667, 0.3717], ["C", 0.8333, 0.5, 0.3717], ["C", 0.0, 0.8333, 0.3717], ["C", 0.0, 0.3333, 0.3717], ["H", 0.1667, 0.6667, 0.3479], ["H", 0.3333, 0.0, 0.3479], ["H", 0.1667, 0.1667, 0.3479], ["H", 0.3333, 0.5, 0.3479], ["H", 0.5, 0.8333, 0.3479], ["H", 0.5, 0.3333, 0.3479], ["H", 0.6667, 0.6667, 0.3479], ["H", 0.8333, 0.0, 0.3479], ["H", 0.6667, 0.1667, 0.3479], ["H", 0.8333, 0.5, 0.3479], ["H", 0.0, 0.8333, 0.3479], ["H", 0.0, 0.3333, 0.3479], ["Si", 0.0034, 0.4999, 0.9999], ["Si", 0.1668, 0.8317, 0.9988], ["Si", 0.999, 0.0023, 0.0021], ["Si", 0.1649, 0.333, 0.0003], ["Si", 0.3309, 0.6659, 0.9986], ["Si", 0.3306, 0.1675, 0.001], ["Si", 0.5063, 0.502, 0.9988], ["Si", 0.666, 0.8385, 0.9992], ["Si", 0.4956, 0.0022, 0.9999], ["Si", 0.6714, 0.3396, 0.9978], ["Si", 0.835, 0.6694, 0.0008], ["Si", 0.8314, 0.1675, 0.0022], ["C", 0.1673, 0.667, 0.0141], ["C", 0.3303, 0.0008, 0.0139], ["C", 0.1663, 0.1695, 0.0152], ["C", 0.3354, 0.4998, 0.0116], ["C", 0.4973, 0.8344, 0.0129], ["C", 0.5018, 0.3337, 0.0127], ["C", 0.6671, 0.6707, 0.0136], ["C", 0.8324, 0.0015, 0.0146], ["C", 0.6647, 0.1695, 0.0133], ["C", 0.8357, 0.5021, 0.014], ["C", 0.0016, 0.8355, 0.0133], ["C", 0.0005, 0.3322, 0.0147], ["Si", 0.1667, 0.6669, 0.0558], ["Si", 0.3324, 0.9996, 0.0559], ["Si", 0.1665, 0.1675, 0.0567], ["Si", 0.3338, 0.4999, 0.0553], ["Si", 0.499, 0.8331, 0.0555], ["Si", 0.5011, 0.3333, 0.0556], ["Si", 0.6663, 0.6674, 0.0557], ["Si", 0.8329, 0.0, 0.0565], ["Si", 0.6658, 0.1677, 0.0559], ["Si", 0.8337, 0.5, 0.0558], ["Si", 0.0005, 0.8332, 0.0559], ["Si", 0.0005, 0.3329, 0.0565], ["C", 0.1667, 0.5, 0.0699], ["C", 0.3333, 0.8333, 0.0699], ["C", 0.1667, 1.0, 0.0699], ["C", 0.3333, 0.3333, 0.0699], ["C", 0.5, 0.6667, 0.0699], ["C", 0.5, 0.1667, 0.0699], ["C", 0.6667, 0.5, 0.0699], ["C", 0.8333, 0.8333, 0.0699], ["C", 0.6667, 1.0, 0.0699], ["C", 0.8333, 0.3333, 0.0699], ["C", 0.0, 0.6667, 0.0699], ["C", 0.0, 0.1667, 0.0699], ["Si", 0.1667, 0.5, 0.1121], ["Si", 0.3333, 0.8333, 0.1121], ["Si", 0.1667, 1.0, 0.1121], ["Si", 0.3333, 0.3333, 0.1121], ["Si", 0.5, 0.6667, 0.1121], ["Si", 0.5, 0.1667, 0.1121], ["Si", 0.6667, 0.5, 0.1121], ["Si", 0.8333, 0.8333, 0.1121], ["Si", 0.6667, 1.0, 0.1121], ["Si", 0.8333, 0.3333, 0.1121], ["Si", 0.0, 0.6667, 0.1121], ["Si", 0.0, 0.1667, 0.1121], ["C", 0.1667, 0.6667, 0.1261], ["C", 0.3333, 0.0, 0.1261], ["C", 0.1667, 0.1667, 0.1261], ["C", 0.3333, 0.5, 0.1261], ["C", 0.5, 0.8333, 0.1261], ["C", 0.5, 0.3333, 0.1261], ["C", 0.6667, 0.6667, 0.1261], ["C", 0.8333, 0.0, 0.1261], ["C", 0.6667, 0.1667, 0.1261], ["C", 0.8333, 0.5, 0.1261], ["C", 0.0, 0.8333, 0.1261], ["C", 0.0, 0.3333, 0.1261], ["Si", 0.1667, 0.6667, 0.1681], ["Si", 0.3333, 0.0, 0.1681], ["Si", 0.1667, 0.1667, 0.1681], ["Si", 0.3333, 0.5, 0.1681], ["Si", 0.5, 0.8333, 0.1681], ["Si", 0.5, 0.3333, 0.1681], ["Si", 0.6667, 0.6667, 0.1681], ["Si", 0.8333, 0.0, 0.1681], ["Si", 0.6667, 0.1667, 0.1681], ["Si", 0.8333, 0.5, 0.1681], ["Si", 0.0, 0.8333, 0.1681], ["Si", 0.0, 0.3333, 0.1681], ["C", 1.0, 0.5, 0.182], ["C", 0.1667, 0.8333, 0.182], ["C", 0.0, 0.0, 0.182], ["C", 0.1667, 0.3333, 0.182], ["C", 0.3333, 0.6667, 0.182], ["C", 0.3333, 0.1667, 0.182], ["C", 0.5, 0.5, 0.182], ["C", 0.6667, 0.8333, 0.182], ["C", 0.5, 1.0, 0.182], ["C", 0.6667, 0.3333, 0.182], ["C", 0.8333, 0.6667, 0.182], ["C", 0.8333, 0.1667, 0.182], ["Si", 1.0, 0.5, 0.2241], ["Si", 0.1667, 0.8333, 0.2241], ["Si", 0.0, 0.0, 0.2241], ["Si", 0.1667, 0.3333, 0.2241], ["Si", 0.3333, 0.6667, 0.2241], ["Si", 0.3333, 0.1667, 0.2241], ["Si", 0.5, 0.5, 0.2241], ["Si", 0.6667, 0.8333, 0.2241], ["Si", 0.5, 1.0, 0.2241], ["Si", 0.6667, 0.3333, 0.2241], ["Si", 0.8333, 0.6667, 0.2241], ["Si", 0.8333, 0.1667, 0.2241], ["C", 0.1667, 0.6667, 0.2382], ["C", 0.3333, 0.0, 0.2382], ["C", 0.1667, 0.1667, 0.2382], ["C", 0.3333, 0.5, 0.2382], ["C", 0.5, 0.8333, 0.2382], ["C", 0.5, 0.3333, 0.2382], ["C", 0.6667, 0.6667, 0.2382], ["C", 0.8333, 0.0, 0.2382], ["C", 0.6667, 0.1667, 0.2382], ["C", 0.8333, 0.5, 0.2382], ["C", 0.0, 0.8333, 0.2382], ["C", 0.0, 0.3333, 0.2382], ["H", 0.1667, 0.6667, 0.262], ["H", 0.3333, 0.0, 0.262], ["H", 0.1667, 0.1667, 0.262], ["H", 0.3333, 0.5, 0.262], ["H", 0.5, 0.8333, 0.262], ["H", 0.5, 0.3333, 0.262], ["H", 0.6667, 0.6667, 0.262], ["H", 0.8333, 0.0, 0.262], ["H", 0.6667, 0.1667, 0.262], ["H", 0.8333, 0.5, 0.262], ["H", 0.0, 0.8333, 0.262], ["H", 0.0, 0.3333, 0.262], ["Si", 0.1052, 0.6942, 0.6673], ["O", 0.1387, 0.6058, 0.912], ["Al", 0.1046, 0.4281, 0.9315], ["O", 0.0753, 0.9135, 0.8118], ["Al", 0.5711, 0.3016, 0.7312], ["N", 0.2676, 0.3011, 0.8268], ["O", 0.1528, 0.6263, 0.6969], ["Al", 0.4646, 0.506, 0.7187], ["O", 0.4815, 0.0099, 0.9639], ["O", 0.6029, 0.3797, 0.8166], ["O", 0.3356, 0.345, 0.6973], ["O", 0.5886, 0.1343, 0.8124], ["Si", 0.4831, 0.018, 0.928], ["Al", 0.9018, 0.8326, 0.8303], ["Si", 0.3328, 0.0152, 0.7431], ["Si", 0.1679, 0.557, 0.8787], ["Al", 0.3129, 0.143, 0.8888], ["O", 0.5338, 0.971, 0.861], ["Al", 0.6473, 0.5828, 0.8155], ["O", 0.6979, 0.5952, 0.9139], ["O", 0.8498, 0.4878, 0.7061], ["O", 0.5459, 0.7185, 0.8915], ["Si", 0.8096, 0.9468, 0.7878], ["O", 0.2477, 0.5216, 0.7953], ["O", 0.6752, 0.8652, 0.9636], ["O", 0.3792, 0.8487, 0.9153], ["O", 0.6784, 0.9816, 0.7865], ["Si", 0.5708, 0.1273, 0.8511], ["O", 0.3035, 0.1691, 0.9648], ["N", 0.0051, 0.4727, 0.9627], ["O", 0.8256, 0.6617, 0.9644], ["O", 0.1515, 0.0847, 0.8656], ["Al", 0.9931, 0.8869, 0.7394], ["O", 0.8339, 0.9482, 0.9136], ["Si", 0.233, 0.5405, 0.7575], ["O", 0.4717, 0.4759, 0.6451], ["N", 0.9929, 0.5371, 0.649], ["O", 0.3308, 0.7089, 0.7491], ["Al", 0.244, 0.2453, 0.7346], ["O", 0.6628, 0.0965, 0.7009], ["Al", 0.9091, 0.8386, 0.6749], ["N", 0.9162, 0.3149, 0.916], ["O", 0.1016, 0.6671, 0.8092], ["Al", 0.754, 0.0132, 0.9395], ["O", 0.3603, 0.9583, 0.7105], ["O", 0.5373, 0.501, 0.9626], ["N", 0.4618, 0.8205, 0.6895], ["O", 0.0082, 0.4752, 0.8602], ["O", 0.4398, 0.1649, 0.8552], ["O", 0.36, 0.6491, 0.6451], ["Si", 0.3309, 0.3342, 0.6605], ["Si", 0.9413, 0.0889, 0.7231], ["O", 0.7458, 0.7825, 0.8053], ["Al", 0.9822, 0.0297, 0.8866], ["O", 0.1716, 0.8225, 0.9626], ["O", 0.467, 0.0217, 0.7621], ["N", 0.6686, 0.3519, 0.6459], ["Al", 0.8895, 0.2856, 0.877], ["Al", 0.4341, 0.5253, 0.8819], ["N", 0.2244, 0.4409, 0.8916], ["O", 0.0972, 0.0845, 0.7204], ["N", 0.9564, 0.25, 0.7119], ["O", 0.2013, 0.223, 0.7765], ["Al", 0.9403, 0.5402, 0.8283], ["Al", 0.8174, 0.5006, 0.6645], ["Si", 0.3163, 0.3992, 0.7908], ["O", 0.6691, 0.3045, 0.7625], ["O", 0.6134, 0.4862, 0.7314], ["Al", 0.7334, 0.7647, 0.898], ["O", 0.0104, 0.0263, 0.9656], ["Al", 0.4522, 0.338, 0.8424], ["N", 0.3155, 0.4428, 0.7478], ["Al", 0.2719, 0.6796, 0.8177], ["Al", 0.8216, 0.1315, 0.6826], ["O", 0.8416, 0.6363, 0.8293], ["Al", 0.4488, 0.8125, 0.8805], ["Si", 0.5294, 0.9799, 0.79], ["O", 0.648, 0.8175, 0.647], ["O", 0.4103, 0.1026, 0.9137], ["Si", 0.8474, 0.3411, 0.9472], ["N", 0.8939, 0.9802, 0.7553], ["N", 0.2979, 0.6812, 0.8577], ["O", 0.8164, 0.6637, 0.6492], ["O", 0.1867, 0.3285, 0.6467], ["N", 0.1666, 0.9045, 0.7542], ["O", 0.9838, 0.1875, 0.87], ["O", 0.8365, 0.1721, 0.6461], ["Al", 0.1239, 0.1096, 0.8092], ["O", 0.724, 0.2494, 0.8629], ["O", 0.0682, 0.4885, 0.7502], ["Si", 0.5021, 0.7218, 0.6674], ["O", 0.9872, 0.9711, 0.647], ["O", 0.3823, 0.3321, 0.8823], ["O", 0.2182, 0.8164, 0.6442], ["O", 0.5333, 0.2411, 0.6955], ["O", 0.8526, 0.7674, 0.7132], ["O", 0.8475, 0.3833, 0.8082], ["Si", 0.5165, 0.2144, 0.6603], ["Al", 0.9937, 0.4386, 0.7146], ["N", 0.701, 0.3681, 0.9572], ["O", 0.5337, 0.6305, 0.6917], ["Si", 0.6897, 0.5282, 0.9469], ["O", 0.3132, 0.6538, 0.9623], ["O", 0.1467, 0.1268, 0.9159], ["O", 0.043, 0.7853, 0.6833], ["O", 0.3805, 0.1892, 0.7419], ["O", 0.9076, 0.6915, 0.763], ["O", 0.8187, 0.1734, 0.9648], ["O", 0.8704, 0.8492, 0.8688], ["Al", 0.0718, 0.7831, 0.7845], ["O", 0.4077, 0.8445, 0.8065], ["Si", 0.6846, 0.3103, 0.7975], ["Al", 0.2347, 0.7327, 0.9404], ["Al", 0.1817, 0.2793, 0.8652], ["O", 0.9302, 0.0341, 0.815], ["O", 0.6414, 0.0526, 0.9182], ["Si", 0.5097, 0.9915, 0.686], ["Si", 0.1576, 0.1559, 0.9508], ["Al", 0.3136, 0.764, 0.714], ["O", 0.5443, 0.5357, 0.8505], ["Al", 0.808, 0.6032, 0.7301], ["N", 0.3524, 0.1942, 0.6482], ["N", 0.504, 0.0498, 0.6509], ["O", 0.1579, 0.3115, 0.9606], ["O", 0.8528, 0.9874, 0.6939], ["O", 0.4899, 0.5078, 0.793]]}, "definitions": "The barrier for holes is the channel's valence edge less the insulator's, and that for electrons is the insulator's conduction edge less the channel's. By our own rule, the glass's valence edge passes over one filled level for every 20 anions, which in oxides usually puts it 0.2 to 0.7 eV under the highest, and with nitrogen can put it further. Its conduction edge passes over up to as many empty levels that are spread over fewer than ten atoms.", "run_times": ["r²SCAN and HSE06 on the channel's crystal (8 atoms): 8 s on 16 vCPUs (Intel Xeon).", "melt, quench and vibrations of the glass with PET-MAD, 6 runs (122 atoms): 1,473 to 1,569 s each on 4 vCPUs (Intel Xeon).", "r²SCAN relaxation of the glass in the DFT code, 6 runs (122 atoms): 117 to 403 s each on 16 vCPUs (AMD EPYC, Intel Xeon).", "levels of the glass in the DFT code, once with HSE06 and twice with dielectric-dependent PBE0, 6 runs (122 atoms): 204 to 504 s each on 16 vCPUs (Intel Xeon).", "melt and quench of the insulator on the channel with PET-MAD, 10 runs (294 atoms): 1,216 to 2,300 s each on 16 vCPUs (AMD EPYC, Intel Xeon).", "r²SCAN relaxation of the stack in the DFT code, 10 runs (390 atoms): 156 to 381 s each on 16 vCPUs (AMD EPYC, Intel Xeon)."]}